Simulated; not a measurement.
{"formula": "Li6BiSb", "space_group": "R-3m", "property": "relaxed structure and formation energy", "method": {"name": "r²SCAN", "program": "our DFT code", "known_error": "On compounds other than oxides and halides in our tests, it missed measured formation enthalpies by 0.06 eV per atom and volumes by 1.6% on average. Its competing phases and elements may have used any of our builds. Put on one zero, their energies agreed within 0.13 meV per atom in nine of ten, but about one magnetic run in fifty ended in another state."}, "notes": ["A learned potential took the relaxation's first steps, and DFT finished it. No distortion of lower symmetry was looked for, except any that an order of spins or orbitals brings, so the crystal may be unstable against one.", "The values with spin–orbit coupling rest on a further run, with no atom moved. All the others leave it out. In our tests on six compounds, our DFT code and VASP differed by 0.01 eV per atom on average in the coupling's effect on the formation energy.", "The hull is built from a list of measured and predicted phases of these elements, in the same method. Most of those were relaxed by a learned potential and then loosely by DFT, which in a few left the potential's cell as it was.", "Without spin–orbit coupling, which lowers free atoms of Tl, Pb, Bi and Po, the cohesive energy is too high.", "A label such as Li1 counts that element's sites, in the structure's order.", "The formation energy is relative to bcc Li, rhombohedral Bi and rhombohedral Sb.", "Our list of phases has no other structure of this formula, so none was compared.", "Without spin–orbit coupling, the gap in r²SCAN of a compound of Pb, Bi or Po can be far wider than the real one, as it is in PbTe and Bi₂Te₃.", "With spin–orbit coupling a gap in r²SCAN is usually too narrow, so it needn't be nearer the real one than the gap without."], "values": {"formation_energy_eV_per_atom": -0.677, "energy_above_hull_meV_per_atom": 10, "cohesive_energy_eV_per_atom": 2.46, "band_gap_eV": 0.88, "gap_is_direct": false, "least_direct_gap_eV": 1.59, "density_g_per_cm3": 4.26, "volume_Å3_per_atom": 18.15, "magnetic_order": "none", "formation_energy_with_spin_orbit_eV_per_atom": -0.664, "band_gap_with_spin_orbit_eV": 0.39, "least_direct_gap_with_spin_orbit_eV": 1.23, "dimensions_of_bonding": 3, "is_polar": false, "nearest_neighbours_Å": {"Li–Li": 2.84, "Li–Sb": 2.84, "Li–Bi": 2.88}, "neighbours": {"Li1": "10 Li (4 at 2.84 to 2.88 and 6 at 3.28 to 3.31 Å), 3 Sb at 2.86 Å and 1 Bi at 2.90 Å", "Li2": "8 Li at 2.84 to 2.90 Å, 3 Bi at 3.31 Å and 3 Sb at 3.31 Å", "Li3": "1 Sb at 2.84 Å, 10 Li (4 at 2.86 to 2.90 and 6 at 3.31 to 3.35 Å) and 3 Bi at 2.88 Å", "Bi": "14 Li (6 at 2.88, 2 at 2.90 and 6 at 3.31 Å)", "Sb": "14 Li (2 at 2.84, 6 at 2.86 and 6 at 3.31 Å)"}, "lowest_mixture_of_other_formulas": [{"formula": "Li3Bi", "space_group": "P6_3/mmc", "share_of_atoms": 0.5, "formation_energy_eV_per_atom": -0.631, "structure_is_from": "the Materials Project"}, {"formula": "Li3Sb", "space_group": "P6_3/mmc", "share_of_atoms": 0.5, "formation_energy_eV_per_atom": -0.742, "structure_is_from": "the Materials Project"}], "energy_above_that_mixture_meV_per_atom": 10}, "structure": {"cell": {"a": 4.682, "c": 22.943}, "sites": [["Li", "6c", 0, 0, 0.1263], ["Li", "6c", 0, 0, 0.2501], ["Li", "6c", 0, 0, 0.3763], ["Bi", "3a", 0, 0, 0], ["Sb", "3b", 0, 0, 0.5]], "relaxed_in": "r²SCAN", "before_relaxation": {"source": "a calculated one from the Alexandria database", "space_group": "R-3m", "cell": {"a": 4.699, "c": 23.029}, "sites": [["Li", "6c", 0, 0, 0.1264], ["Li", "6c", 0, 0, 0.2499], ["Li", "6c", 0, 0, 0.3764], ["Bi", "3a", 0, 0, 0], ["Sb", "3b", 0, 0, 0.5]]}}, "notes_on_the_results": {"notes": ["The relaxed crystal is itself among the listed phases, one from Alexandria.", "No moments survive from a start with parallel spins.", "The band gap is indirect, from Γ to the zone-boundary point k = (0, 0.5, 1). The least direct gap lies at the zone-boundary point k = (0, 0.5, 1). Here k is in the reciprocal axes of the conventional cell."]}, "run_times": {"relaxation_and_ground_state": ["The learned potential PET-MAD, first guess at the structure, which DFT may not use (8 atoms): 12 s on 4 vCPUs (AMD EPYC).", "Our DFT code, r²SCAN single point, 3 runs (8 atoms): from 6 s (64 k-points, spin-polarised) to 9 s (256 k-points) on 4 vCPUs (Intel Xeon), summing to 21 s.", "Our DFT code, r²SCAN relaxation (8 atoms, 108 k-points, 5 steps): 12 s on 4 vCPUs (Intel Xeon).", "Our DFT code, r²SCAN single point with band energies, 2 runs (8 atoms, 196 k-points): 9 s (bands at 27 k-points) and 14 s (bands at 98 k-points) on 4 vCPUs (Intel Xeon).", "Our DFT code, r²SCAN+SOC single point with band energies (8 atoms, 108 k-points, bands at 10 k-points): 12 s on 4 vCPUs (Intel Xeon).", "Our DFT code, r²SCAN+SOC single point with band energies (8 atoms, 108 k-points, with a search for the band edges over many further k-points): 8 s on 16 vCPUs (Intel Xeon).", "Together these used 7.5 vCPU-minutes."]}}